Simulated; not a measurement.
{"formula": "BaMoO4", "space_group": "I4_1/a", "property": "thermal expansion", "method": {"name": "the quasi-harmonic approximation to first order (Grüneisen's relation), by finite displacements in r²SCAN", "program": "The DFT code for the forces and stresses, with our own scripts for the phonons and their sums", "known_error": "In our test of r²SCAN on 31 insulators without moments, mostly simple and all bonded in three dimensions, the mean coefficient near 300 K was typically 9% from the measured one, and nine in ten were within 20%, while the seven whose axes were compared, all uniaxial, were typically 1 × 10⁻⁶/K off along an axis and 4 at worst, which a crystal that expands more may exceed."}, "notes": ["The phonons are frozen waves at 2 special wavevectors, in supercells of up to 24 atoms, with the crystal pulled and pushed by up to 0.8%.", "The modes and the stiffness are kept as at 0 K, so above 300 K a real crystal's coefficient usually rises further than these do.", "The full quasi-harmonic approximation, which lets the crystal soften as it swells, tends to overshoot in insulators. Here the full approximation takes each frequency as a straight line in the strain. In our test on seven cubic crystals, a fifth to a third of its rise over the first-order value came from that simplification.", "In our test, a finer set of wavevectors typically moved the Grüneisen parameter of a group of modes by under 0.1, but by up to 0.4, and its mean frequency by up to 6%.", "The listed modes are at the volume of 0 K, and their Grüneisen parameters are for pressure from all sides. A single mode's is less sure than a group's, above all at a low frequency.", "Left out are defects, melting and other changes of phase, and any anharmonicity beyond the modes' shift with strain.", "A mean coefficient is over the directions, and at one temperature unless a range is named. The bulk moduli are Reuss's bound. Those at 0 and 300 K are the static lattice's at those temperatures' volumes, so they have only the softening that comes from swelling. The modes are grouped by frequency, and their Grüneisen parameters are weighted by heat capacity. Those, the thermal pressures and any compliances are at the volume of 0 K with zero-point motion, and the mean coefficient is the thermal pressure over three times the modulus there.", "Wavevectors q are in the reciprocal axes of the conventional cell.", "The remaining notes are on the crystal's structure and ground state.", "In a wide-gap oxide of Ti, V, Nb, Ta, Mo or W, the gap in r²SCAN is typically 0 to 15% below the measured edge of absorption, by our tests."], "caution": "Some of these results are doubtful; see the notes after them.", "values": {"mean_linear_expansion_at_300_K_1e-6_per_K": 11.5, "expansion_by_axis_at_300_K_1e-6_per_K": {"a": 5.8, "b": 5.8, "c": 23}, "thermal_pressure_by_axis_at_300_K_MPa_per_K": {"a": 1.9, "b": 1.9, "c": 2.5}, "compliances_at_0_K_per_TPa": {"S11 + S12": 9.55, "S13": -4.95, "S33": 16.9}, "mean_linear_expansion_by_temperature_1e-6_per_K": {"100 K": 8.1, "200 K": 10.6, "300 K": 11.5, "400 K": 11.9, "500 K": 12.2, "700 K": 12.4, "1000 K": null, "1300 K": null}, "mean_linear_expansion_from_300_to_1000_K_1e-6_per_K": null, "fully_quasi_harmonic_expansion_at_300_K_1e-6_per_K": 12.3, "mean_gruneisen_parameter_at_300_K": 1.12, "mean_frequency_by_third_of_the_modes_cm-1": {"lowest": 95, "middle": 244, "highest": 686}, "gruneisen_parameter_by_third_of_the_modes": {"lowest": 1.6, "middle": 1.0, "highest": 0.4}, "part_of_mean_expansion_by_third_of_the_modes_1e-6_per_K": {"lowest": 6.9, "middle": 3.8, "highest": 0.8}, "thermal_pressure_at_300_K_MPa_per_K": 2.1, "zero_point_swelling_percent_of_volume": 0.55, "volume_at_300_K_Å3_per_atom": 16.98, "density_at_300_K_g_per_cm3": 4.84, "static_bulk_modulus_GPa": 63, "bulk_modulus_at_0_K_GPa": 62, "bulk_modulus_at_300_K_GPa": 60, "heat_capacity_at_constant_pressure_at_300_K_J_per_K_mol_atoms": 19.6, "specific_heat_at_300_K_J_per_g_K": 0.395, "calculated_wavevectors": [{"at": "q = (1/2, 0, 1/2)", "percent_of_zone": 50.0, "modes_as_cm-1_and_gruneisen_parameter": [[57, 0.0], [66, 1.3], [73, 1.9], [73, 1.0], [81, 1.8], [101, 2.4], [101, 2.4], [104, 2.3], [114, 2.0], [118, 2.2], [126, 1.7], [130, 2.6], [149, 1.1], [152, 1.9], [172, 0.63], [174, 1.08], [179, 2.1], [200, 1.47], [288, -0.1], [313, 0.47], [319, 0.35], [326, 0.58], [332, 0.67], [335, 0.27], [357, 0.46], [360, 0.68], [367, 0.44], [370, 0.55], [800, 0.28], [801, 0.27], [812, 0.25], [815, 0.3], [835, 0.3], [902, 0.3], [906, 0.28], [906, 0.28]]}, {"at": "q = (1/2, 1/2, 0)", "percent_of_zone": 50.0, "modes_as_cm-1_and_gruneisen_parameter": [[57, -0.2], [57, -0.2], [70, 0.6], [70, 0.6], [90, 0.7], [90, 0.7], [97, 2.7], [97, 2.7], [119, 1.9], [119, 1.9], [128, 2.7], [128, 2.7], [146, 0.7], [146, 0.7], [172, 1.79], [172, 1.79], [184, 2.12], [184, 2.12], [295, 0.05], [295, 0.05], [318, 0.64], [318, 0.64], [349, 0.57], [349, 0.57], [352, 0.37], [352, 0.37], [374, 0.52], [374, 0.52], [808, 0.29], [808, 0.29], [824, 0.25], [824, 0.25], [853, 0.29], [853, 0.29], [906, 0.28], [906, 0.28]]}]}, "measured": ["The measured bulk modulus is 56 GPa, with its pressure derivative fixed at 4, by x-ray diffraction under pressure, on a powder (Panchal et al., arXiv:cond-mat/0505443, 2005).", "The measured heat capacity is 19.74 J/(K·mol of atoms), at 298.15 K, by low-temperature calorimetry (quoted by Gamsjäger and Wiessner, Monatshefte für Chemie, 2018).", "Measured: bulk modulus 56 GPa (scheelite, high-pressure synchrotron powder X-ray diffraction).", "Measured: density 4.975 g/cm³ (298 K).", "Measured: density 4.975 g/cm³ (scheelite).", "Measured: heat capacity 114.7 J/(mol K), or 19.12 J/(K·mol of atoms) (298 K).", "Measured: heat capacity 118.4 J/(mol K) (298.15 K, low-temperature calorimetry).", "Measured: heat capacity 114.7 J/(mol K) (298 K).", "Measured: linear thermal expansion coefficient 8.53 10⁻⁶/K (powder, 298 to 1273 K, high-temperature X-ray diffraction).", "Measured: volume 16.67 Å³/atom (298 K, diffraction)."], "structure": {"origin_choice": 2, "cell": {"a": 5.616, "c": 12.758}, "sites": [["Ba", "4a", 0, 0.25, 0.125], ["Mo", "4b", 0, 0.25, 0.625], ["O", "16f", 0.1208, 0.0177, 0.7025]], "relaxed_in": "r²SCAN", "starting_structure": "a measured one from the Crystallography Open Database"}, "ground_state": {"method": "r²SCAN", "program": "dft", "energy_above_hull_meV_per_atom": 0, "magnetic_order": "none"}, "notes_on_the_results": {"notes": ["The wavevectors were chosen by the learned potentials PET-OMAD and PET-MAD, which give 14.4 and 8.9 × 10⁻⁶/K for the mean coefficient, on structures that the potentials relaxed and DFT didn't. To judge by them, this set may miss the mean coefficient by 0.5 × 10⁻⁶/K, and an axis by 0.9.", "By 1000 K its length along an axis has changed by over 1.7%, beyond which this first-order theory isn't trusted. At face value, and if the crystal stays solid, its mean coefficients in 10⁻⁶/K are 12.6 at 1000 K, 12.6 at 1300 K and an average of 12.3 from 300 to 1000 K, none of which is counted as a result.", "Modes with a negative Grüneisen parameter cancel under 1% of what the rest adds to the mean coefficient.", "In DFT the crystal has no imaginary mode at the wavevectors that were calculated for these numbers, near the volume that zero-point motion gives it. It is stable throughout the zone in the learned potentials PET-OMAD, PET-MAD and PET-OMat, on structures that the potentials relaxed and DFT didn't.", "A separate calculation of its harmonic spectrum, by frozen waves, found no imaginary mode at its own wavevectors.", "The remaining notes are on the crystal's structure and ground state.", "Learned potentials relaxed some other structures of this formula and put them higher, and DFT didn't calculate them, so one may still be lower."]}, "run_times": {"this_property": ["The learned potential PET-OMAD, relaxation, and quasi-harmonic phonons in supercells (12-atom unit cell): 1.8 min on 4 vCPUs (AMD EPYC).", "The learned potential PET-MAD, relaxation, and quasi-harmonic phonons in supercells (12-atom unit cell): 2.3 min on 4 vCPUs (AMD EPYC).", "The learned potential PET-OMat, relaxation, and quasi-harmonic phonons in supercells (12-atom unit cell): 81 s on 4 vCPUs (Intel Xeon).", "r²SCAN single point, 124 runs: from 8 s (12 atoms, 128 k-points) to 35 s (24 atoms, 24 k-points) on 4 vCPUs (AMD EPYC), summing to 51 min.", "Together these used 3.8 vCPU-hours."]}}